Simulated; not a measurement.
{"formula": "Y6RhBi2", "space_group": "P-62m", "property": "Bader charges", "method": {"name": "r²SCAN+rVV10, with Bader's analysis of the density", "program": "our DFT code", "known_error": "In our tests on over 100 crystals, our DFT code's and VASP's mean charges of an element differed by 0.01 e in the median, and by about 0.3 e at most, in perchlorates, where our DFT code's match a calculation with all the electrons."}, "notes": ["A Bader charge is not an oxidation state: in a salt it's usually smaller, and in an alloy it also counts how the atoms share the space.", "Our own script averages the atoms' charges, and gives any maximum of the density on a bond between two like atoms of a non-metal or metalloid to those atoms.", "Electrons between the atoms, as in an electride, count as an atom's unless the density has a maximum there.", "The values leave out spin–orbit coupling.", "The remaining notes are on the crystal's structure and ground state.", "r²SCAN+rVV10 can give a metal moments that are too large, or that the real one lacks, and can choose the wrong order."], "values": {"mean_charges_e": {"Y": 1.27, "Rh": -3.35, "Bi": -2.13}, "mean_basin_volumes_Å3": {"Y": 20.3, "Rh": 41.1, "Bi": 44.2}}, "structure": {"cell": {"a": 8.374, "c": 4.142}, "sites": [["Y", "3f", 0.3993, 0, 0], ["Y", "3g", 0.7617, 0, 0.5], ["Rh", "1a", 0, 0, 0], ["Bi", "2d", "1/3", "2/3", 0.5]], "relaxed_in": "r²SCAN+rVV10", "starting_structure": "a calculated one, made by putting other elements into a structure from the Materials Project or the Crystallography Open Database and relaxing it with the learned potential PET-OMat"}, "ground_state": {"method": "r²SCAN+rVV10", "program": "our DFT code", "energy_above_hull_meV_per_atom": 6, "magnetic_order": "ferromagnetic"}, "run_times": {"this_property": ["Our DFT code, r²SCAN+rVV10 single point with Bader charges (9 atoms, 432 k-points, spin-polarised): 54 s on 16 vCPUs (AMD EPYC)."]}}